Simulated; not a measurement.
{"material": "amorphous Al₀.₈Hf₀.₂O₀.₉₇N₀.₄₂ on GaN", "family": "amorphous insulators on GaN and silicon carbide", "design": {"channel": "GaN", "host": "Al", "guest": "Hf", "share": 0.2, "nitrogen": 0.3}, "what": "one cell of amorphous Al₀.₈Hf₀.₂O₀.₉₇N₀.₄₂", "formula": "Al41Hf10N21O50", "method": "Quenched from the melt with the learned potential PET-MAD, which also gave the vibrations, and relaxed with its cell in r²SCAN (our DFT code). The gap with vibrations is from one snapshot, so its difference from the gap at rest is noisy. A gap is at Γ. It passes over one filled level for every 20 anions, and up to as many empty ones that are spread over fewer than ten atoms. The optical permittivity is from r²SCAN in VASP.", "check_against_measurements": {"summary": "Barriers for holes were compared with 18 photoemission values from three groups, mostly of simple oxides on GaN. A change of insulator within one group's values was 0.63 eV off, against 1.03 eV for predicting no change, but among the metal oxides alone it was hardly better than predicting no change. Barriers for electrons failed the same check (1.6 eV off, no better than no change), and oxynitrides, the interface's own dipole and the other properties are unchecked.", "properties": {"barrier for holes": {"bar": "missed, with an error in a change of 0.63 eV, where 0.5 was allowed and predicting no change gives 1.03", "least_change_taken_as_resolved": "0.65 eV"}}, "failed": {"barrier for electrons": "an error in a change of 1.63 eV, against a bar of 0.50 and 1.60 for predicting no change"}}, "known_limit": "Against 12 measured cases on GaN and SiC, ten of this method's conduction edges were within about 0.8 eV, as often high as low. MgO's was about 3 eV too low, and that of an oxide of Al and Ti 1.5 eV too high. So a change in the barrier for electrons between insulators was no better than predicting none.", "caveats": ["By our own rule, a cell is partly crystallised if its cations' strongest Bragg peak is over half a perfect crystal's. Glassy ones have 0.15 to 0.4 of it, and some lie between.", "The hybrid's gaps of these glasses can miss those of real films by about 2 eV either way. Silica's is 9.9 eV against a measured 8.9 (Afanas'ev and Stesmans, 2000), and MgO's barriers on GaN are 2.3 eV for holes and 0.1 for electrons, against a measured 1.2 and 2.8 (Supardan and colleagues, 2019)."], "quench_ps": 13.8, "partly_crystallised": false, "gap_ev": {"r2scan": 3.786, "hse06": 4.618, "dielectric_dependent_pbe0": 5.608, "dielectric_dependent_pbe0_with_vibrations": 5.416}, "cations": {"Al": {"anions_around": 4.293, "median_bond_angstrom": 1.846}, "Hf": {"anions_around": 6.0, "median_bond_angstrom": 2.126}}, "largest_force_left_ev_angstrom": 0.041, "structure_from_learned_potential": {"lattice_angstrom": [[11.267, 0.0, 0.0], [0.0, 11.267, 0.0], [0.0, 0.0, 11.267]], "sites_fractional": [["O", 0.1357, 0.8433, 0.495], ["Hf", 0.3908, 0.1215, 0.5229], ["O", 0.7657, 0.0664, 0.6535], ["Al", 0.4059, 0.3254, 0.3557], ["Hf", 0.2567, 0.6312, 0.0294], ["Al", 0.8172, 0.9996, 0.3118], ["Al", 0.7016, 0.1601, 0.5385], ["O", 0.568, 0.6657, 0.6019], ["N", 0.2847, 0.0047, 0.4249], ["O", 0.5457, 0.9999, 0.7654], ["Al", 0.766, 0.7216, 0.8349], ["Al", 0.7246, 0.3568, 0.0792], ["Hf", 0.0971, 0.017, 0.4451], ["Al", 0.7, 0.9957, 0.7826], ["O", 0.2844, 0.2651, 0.4589], ["O", 0.307, 0.0876, 0.6814], ["Al", 0.0292, 0.5026, 0.2262], ["O", 0.7411, 0.4406, 0.3549], ["Al", 0.0533, 0.5451, 0.4903], ["O", 0.6906, 0.2719, 0.7794], ["O", 0.3617, 0.3175, 0.0661], ["Al", 0.8923, 0.7195, 0.3534], ["Al", 0.3671, 0.0366, 0.2829], ["Hf", 0.8683, 0.0836, 0.0619], ["Al", 0.1354, 0.2976, 0.3783], ["Al", 0.4286, 0.6062, 0.4799], ["Al", 0.3206, 0.7284, 0.7227], ["Hf", 0.0528, 0.8254, 0.6609], ["O", 0.3353, 0.5974, 0.6226], ["O", 0.6504, 0.8377, 0.483], ["O", 0.0557, 0.9821, 0.799], ["O", 0.1695, 0.448, 0.4553], ["Al", 0.4753, 0.9169, 0.8785], ["O", 0.8363, 0.7036, 0.209], ["O", 0.7832, 0.5985, 0.7316], ["N", 0.8414, 0.2679, 0.9945], ["O", 0.6181, 0.7637, 0.1687], ["Al", 0.4601, 0.2045, 0.0192], ["O", 0.7115, 0.8433, 0.7485], ["N", 0.1851, 0.2403, 0.2321], ["N", 0.9478, 0.7548, 0.8041], ["O", 0.0129, 0.6121, 0.3499], ["Al", 0.2838, 0.3998, 0.551], ["Al", 0.4854, 0.4315, 0.0879], ["Al", 0.5394, 0.3827, 0.5909], ["Al", 0.8005, 0.4636, 0.5049], ["N", 0.5087, 0.4447, 0.7473], ["Al", 0.7665, 0.8143, 0.1139], ["O", 0.4484, 0.788, 0.7939], ["O", 0.7312, 0.9642, 0.1773], ["N", 0.8195, 0.2695, 0.5022], ["O", 0.2101, 0.1463, 0.8638], ["O", 0.0713, 0.008, 0.2808], ["O", 0.8072, 0.6384, 0.4643], ["Al", 0.2073, 0.3465, 0.1105], ["O", 0.8853, 0.8744, 0.3692], ["Al", 0.5885, 0.9566, 0.4048], ["Al", 0.5725, 0.9372, 0.135], ["Al", 0.8212, 0.2284, 0.8381], ["O", 0.9805, 0.9782, 0.5899], ["N", 0.963, 0.2145, 0.7517], ["O", 0.4261, 0.5486, 0.009], ["N", 0.2741, 0.3613, 0.7065], ["O", 0.6165, 0.6446, 0.852], ["O", 0.6705, 0.4658, 0.5865], ["Al", 0.309, 0.2228, 0.7741], ["O", 0.5546, 0.2271, 0.5697], ["O", 0.0685, 0.6521, 0.608], ["N", 0.5524, 0.6313, 0.3597], ["N", 0.0401, 0.0766, 0.0281], ["O", 0.967, 0.4747, 0.873], ["O", 0.5161, 0.9983, 0.5365], ["Al", 0.2899, 0.8417, 0.4637], ["O", 0.4434, 0.2122, 0.8612], ["N", 0.5849, 0.8824, 0.9844], ["N", 0.6488, 0.5095, 0.1173], ["Al", 0.1356, 0.0962, 0.1693], ["Al", 0.9598, 0.2862, 0.5927], ["O", 0.2093, 0.843, 0.7427], ["O", 0.4828, 0.4092, 0.2453], ["Al", 0.0692, 0.1877, 0.9033], ["O", 0.6955, 0.2673, 0.2065], ["O", 0.8167, 0.0601, 0.8682], ["N", 0.1566, 0.7888, 0.0184], ["O", 0.0604, 0.2017, 0.4888], ["Hf", 0.9544, 0.5698, 0.735], ["Al", 0.3504, 0.4968, 0.7543], ["Al", 0.2856, 0.8806, 0.0612], ["O", 0.8853, 0.127, 0.2391], ["Al", 0.6586, 0.6844, 0.4689], ["Al", 0.7948, 0.5865, 0.1107], ["Al", 0.5959, 0.1591, 0.2616], ["Al", 0.961, 0.3913, 0.0008], ["N", 0.489, 0.9212, 0.28], ["N", 0.6923, 0.0821, 0.3831], ["N", 0.8975, 0.4658, 0.1288], ["Al", 0.5593, 0.3204, 0.8357], ["Al", 0.6116, 0.5016, 0.2827], ["O", 0.3486, 0.7203, 0.3843], ["N", 0.9493, 0.4539, 0.5821], ["Al", 0.9249, 0.0588, 0.7133], ["N", 0.4538, 0.1706, 0.3368], ["N", 0.4299, 0.4368, 0.4812], ["O", 0.5355, 0.1033, 0.1146], ["Hf", 0.5511, 0.6922, 0.0118], ["O", 0.8816, 0.8965, 0.042], ["Al", 0.2286, 0.9986, 0.7989], ["Hf", 0.0192, 0.8639, 0.939], ["O", 0.9991, 0.3727, 0.3237], ["O", 0.2764, 0.0111, 0.1536], ["O", 0.5779, 0.3231, 0.9994], ["Al", 0.4664, 0.7509, 0.2648], ["O", 0.0988, 0.3144, 0.993], ["O", 0.7707, 0.6987, 0.9974], ["Al", 0.626, 0.5616, 0.7163], ["Hf", 0.8418, 0.2867, 0.3242], ["Hf", 0.5459, 0.8512, 0.6431], ["O", 0.3303, 0.9575, 0.9214], ["O", 0.3754, 0.8191, 0.5914], ["O", 0.2795, 0.6129, 0.8393], ["N", 0.1686, 0.5066, 0.1348], ["N", 0.3832, 0.7522, 0.1103]]}, "structure_after_r2scan": {"lattice_angstrom": [[11.421, 0.014, -0.129], [0.014, 11.218, 0.22], [-0.129, 0.22, 11.129]], "sites_fractional": [["O", 0.1464, 0.8485, 0.5018], ["Hf", 0.3966, 0.1198, 0.525], ["O", 0.7648, 0.0625, 0.6652], ["Al", 0.411, 0.329, 0.3561], ["Hf", 0.2571, 0.6324, 0.0288], ["Al", 0.8165, 0.9989, 0.3183], ["Al", 0.7041, 0.1555, 0.5431], ["O", 0.5657, 0.6628, 0.5994], ["N", 0.2921, 0.0077, 0.4232], ["O", 0.5383, 0.9968, 0.7548], ["Al", 0.7729, 0.7144, 0.8322], ["Al", 0.7213, 0.3559, 0.0739], ["Hf", 0.1069, 0.0219, 0.4444], ["Al", 0.6817, 0.9794, 0.8267], ["O", 0.2896, 0.2671, 0.4559], ["O", 0.302, 0.0873, 0.6789], ["Al", 0.0306, 0.5051, 0.2236], ["O", 0.7418, 0.4412, 0.3518], ["Al", 0.0533, 0.5434, 0.49], ["O", 0.6859, 0.2741, 0.7812], ["O", 0.3588, 0.3225, 0.0648], ["Al", 0.89, 0.7148, 0.3542], ["Al", 0.3722, 0.0405, 0.2799], ["Hf", 0.87, 0.0819, 0.0686], ["Al", 0.1373, 0.2987, 0.3775], ["Al", 0.4344, 0.6097, 0.4825], ["Al", 0.3239, 0.7296, 0.7301], ["Hf", 0.0541, 0.825, 0.6603], ["O", 0.3391, 0.6041, 0.6238], ["O", 0.6554, 0.8351, 0.4863], ["O", 0.0508, 0.9767, 0.7951], ["O", 0.1685, 0.449, 0.4533], ["Al", 0.4659, 0.9247, 0.8751], ["O", 0.8245, 0.6972, 0.213], ["O", 0.7828, 0.5969, 0.7248], ["N", 0.8392, 0.2693, 0.9956], ["O", 0.6137, 0.7733, 0.1525], ["Al", 0.4541, 0.2087, 0.0218], ["O", 0.7083, 0.8412, 0.7577], ["N", 0.1799, 0.2361, 0.2326], ["N", 0.9464, 0.752, 0.8036], ["O", 0.0114, 0.6121, 0.3465], ["Al", 0.2859, 0.3995, 0.5463], ["Al", 0.4879, 0.4346, 0.0848], ["Al", 0.5405, 0.3803, 0.5903], ["Al", 0.7997, 0.4585, 0.5047], ["N", 0.5067, 0.4431, 0.7445], ["Al", 0.7663, 0.8152, 0.1154], ["O", 0.4496, 0.7783, 0.8204], ["O", 0.7337, 0.966, 0.1781], ["N", 0.8216, 0.2669, 0.5032], ["O", 0.2015, 0.1454, 0.8577], ["O", 0.075, 0.0002, 0.2814], ["O", 0.8066, 0.633, 0.4661], ["Al", 0.2051, 0.3459, 0.1093], ["O", 0.8826, 0.868, 0.3692], ["Al", 0.592, 0.9542, 0.4026], ["Al", 0.5773, 0.9441, 0.1286], ["Al", 0.8143, 0.2199, 0.8389], ["O", 0.9816, 0.9795, 0.5817], ["N", 0.9566, 0.2071, 0.7551], ["O", 0.428, 0.5571, 0.0089], ["N", 0.2731, 0.3626, 0.7038], ["O", 0.6242, 0.6339, 0.851], ["O", 0.6701, 0.463, 0.5844], ["Al", 0.3043, 0.2205, 0.7721], ["O", 0.5576, 0.2255, 0.5666], ["O", 0.0641, 0.6535, 0.6036], ["N", 0.5553, 0.6344, 0.3549], ["N", 0.0383, 0.073, 0.0263], ["O", 0.9663, 0.472, 0.8692], ["O", 0.5186, 0.9942, 0.5299], ["Al", 0.2977, 0.8459, 0.4719], ["O", 0.4387, 0.2088, 0.8626], ["N", 0.5964, 0.9113, 0.9691], ["N", 0.6489, 0.5099, 0.1109], ["Al", 0.1356, 0.0928, 0.168], ["Al", 0.962, 0.2833, 0.594], ["O", 0.2095, 0.8414, 0.7459], ["O", 0.4861, 0.4138, 0.2439], ["Al", 0.0645, 0.188, 0.9001], ["O", 0.6968, 0.2675, 0.2064], ["O", 0.799, 0.0614, 0.8909], ["N", 0.1569, 0.7895, 0.0184], ["O", 0.0661, 0.2029, 0.4929], ["Hf", 0.9516, 0.5684, 0.7289], ["Al", 0.3493, 0.4959, 0.7519], ["Al", 0.283, 0.8831, 0.0617], ["O", 0.8878, 0.127, 0.2479], ["Al", 0.6606, 0.6816, 0.4685], ["Al", 0.7928, 0.5855, 0.1084], ["Al", 0.597, 0.1614, 0.2638], ["Al", 0.958, 0.3885, 0.0011], ["N", 0.4942, 0.9249, 0.2746], ["N", 0.6938, 0.0806, 0.3864], ["N", 0.9005, 0.4694, 0.1252], ["Al", 0.5558, 0.3157, 0.8353], ["Al", 0.614, 0.5062, 0.2781], ["O", 0.3584, 0.7304, 0.3902], ["N", 0.9501, 0.4507, 0.5808], ["Al", 0.9196, 0.0538, 0.7034], ["N", 0.4557, 0.1745, 0.3347], ["N", 0.43, 0.4403, 0.4801], ["O", 0.5346, 0.1081, 0.1162], ["Hf", 0.5479, 0.6979, 0.996], ["O", 0.8875, 0.8929, 0.0538], ["Al", 0.2207, 0.9977, 0.7969], ["Hf", 0.015, 0.8627, 0.9426], ["O", 0.0007, 0.3727, 0.3228], ["O", 0.2771, 0.0135, 0.1514], ["O", 0.5726, 0.3242, 0.999], ["Al", 0.4682, 0.7562, 0.2606], ["O", 0.0959, 0.3128, 0.9919], ["O", 0.7702, 0.7049, 0.9955], ["Al", 0.6279, 0.5552, 0.7151], ["Hf", 0.8444, 0.2887, 0.3229], ["Hf", 0.5552, 0.8504, 0.644], ["O", 0.3255, 0.9603, 0.9198], ["O", 0.3816, 0.8265, 0.6066], ["O", 0.2761, 0.6079, 0.8392], ["N", 0.1705, 0.5065, 0.1358], ["N", 0.3847, 0.7578, 0.1059]]}, "run_times": ["r²SCAN and HSE06 on the channel's crystal in our DFT code (4 atoms): 11 s on 16 vCPUs (Intel Xeon).", "melt, quench and vibrations of the glass with PET-MAD, 6 runs (122 atoms): 2,250 to 2,827 s each on 4 vCPUs (AMD EPYC).", "r²SCAN relaxation of the glass in our DFT code, 6 runs (122 atoms): 107 to 563 s each on 16 vCPUs (AMD EPYC, Intel Xeon).", "levels of the glass in our DFT code, once with HSE06 and twice with dielectric-dependent PBE0, 6 runs (122 atoms): 237 to 898 s each on 16 vCPUs (AMD EPYC, Intel Xeon).", "melt and quench of the insulator on the channel with PET-MAD, 10 runs (305 atoms): 1,563 to 2,465 s each on 16 vCPUs (AMD EPYC).", "r²SCAN relaxation of the stack in our DFT code, 10 runs (395 atoms): 376 to 1,058 s each on 16 vCPUs (AMD EPYC, Intel Xeon)."]}